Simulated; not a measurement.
{"formula": "Sr2Ag3In4Al", "space_group": "P-4m2", "property": "relaxed structure and formation energy", "method": {"name": "r²SCAN", "program": "dft", "known_error": "On alloys and other crystals with few anions or none in our tests, it missed measured formation enthalpies by 0.05 eV per atom and volumes by 1.5% on average. Its competing phases and elements may have used any of our builds. Put on one zero, their energies agreed within 0.13 meV per atom in nine of ten, but about one magnetic run in fifty ended in another state."}, "notes": ["A learned potential took the relaxation's first steps, and DFT finished it. No distortion of lower symmetry was looked for, except any that an order of spins or orbitals brings, so the crystal may be unstable against one.", "The hull is built from a list of measured and predicted phases of these elements, in the same method. Most of those were relaxed by a learned potential and then loosely by DFT, which in a few left the potential's cell as it was.", "In our tests the cohesive energies of 22 transition metals missed by 0.4 eV per atom on average, and a compound carries its elements' errors in proportion.", "The states at the Fermi level are averaged over about 0.1 eV.", "A label such as Ag1 counts that element's sites, in the structure's order.", "The formation energy is relative to fcc Sr (ferromagnetic in r²SCAN, unlike the real metal; the moments lower that metal by about 8 meV per Sr atom), fcc Ag, tetragonal In and fcc Al.", "Our list of phases has no other structure of this formula, so none was compared."], "structure": {"cell": {"a": 4.585, "c": 11.988}, "sites": [["Sr", "2g", 0, 0.5, 0.2483], ["Ag", "1a", 0, 0, 0], ["Ag", "2g", 0, 0.5, 0.6393], ["In", "1c", 0.5, 0.5, 0.5], ["In", "1d", 0, 0, 0.5], ["In", "2g", 0, 0.5, 0.8672], ["Al", "1b", 0.5, 0.5, 0]], "relaxed_in": "r²SCAN", "before_relaxation": {"source": "a calculated one from the Alexandria database", "space_group": "P-4m2", "cell": {"a": 4.593, "c": 12.217}, "sites": [["Sr", "2g", 0, 0.5, 0.2489], ["Ag", "1a", 0, 0, 0], ["Ag", "2g", 0, 0.5, 0.6416], ["In", "1c", 0.5, 0.5, 0.5], ["In", "1d", 0, 0, 0.5], ["In", "2g", 0, 0.5, 0.8661], ["Al", "1b", 0.5, 0.5, 0]]}}, "values": {"formation_energy_eV_per_atom": -0.345, "energy_above_hull_meV_per_atom": 53, "cohesive_energy_eV_per_atom": 2.88, "band_gap_eV": 0.0, "states_at_fermi_level_per_eV_per_atom": 0.42, "unenhanced_sommerfeld_coefficient_mJ_per_K2_per_mol_of_atoms": 0.99, "density_g_per_cm3": 6.49, "volume_Å3_per_atom": 25.21, "magnetic_order": "none", "dimensions_of_bonding": 3, "is_polar": false, "nearest_neighbours_Å": {"Ag–In": 2.73, "In–Al": 2.79, "Sr–Ag": 3.51}, "neighbours": {"Sr": "6 Ag (4 at 3.51 and 2 at 3.76 Å), 8 In (4 at 3.53 and 4 at 3.79 Å) and 2 Al at 3.76 Å", "Ag1": "4 In at 2.79 Å, 4 Al at 3.24 Å and 4 Sr at 3.76 Å [distorted cuboctahedron]", "Ag2": "5 In (1 at 2.73 and 4 at 2.84 Å) and 4 Sr at 3.51 Å", "In1 and In2": "4 Ag at 2.84 Å, 4 In at 3.24 Å and 4 Sr at 3.79 Å [distorted cuboctahedron]", "In3": "3 Ag (1 at 2.73 and 2 at 2.79 Å), 2 Al at 2.79 Å and 4 Sr at 3.53 Å", "Al": "4 In at 2.79 Å, 4 Ag at 3.24 Å and 4 Sr at 3.76 Å [distorted cuboctahedron]"}, "lowest_mixture_of_other_formulas": [{"formula": "SrIn2", "space_group": "P6_3/mmc", "share_of_atoms": 0.6, "formation_energy_eV_per_atom": -0.621, "structure_is_from": "the Materials Project"}, {"formula": "Ag3Al", "space_group": "R3", "share_of_atoms": 0.4, "formation_energy_eV_per_atom": -0.064, "structure_is_from": "the Materials Project"}], "energy_above_that_mixture_meV_per_atom": 53}, "notes_on_the_results": {"notes": ["No lower state came from starting with parallel spins."]}, "run_times": {"relaxation_and_ground_state": ["The learned potential PET-MAD, first guess at the structure, which DFT may not use (10 atoms): 10 s on 4 vCPUs (AMD EPYC).", "r²SCAN single point, 5 runs (10 atoms): from 13 s (128 k-points, light settings) to 31 s (384 k-points) on 4 vCPUs (AMD EPYC), summing to 1.8 min.", "r²SCAN relaxation (10 atoms, 144 k-points, 5 steps): 32 s on 4 vCPUs (AMD EPYC).", "r²SCAN single point with band energies (10 atoms, 196 k-points, bands at 101 k-points): 15 s on 16 vCPUs (AMD EPYC).", "Together these used 14 vCPU-minutes."]}}